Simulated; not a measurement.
{"formula": "Ti4Pt5Zn", "space_group": "P4/mmm", "property": "magnetic moments under pressure", "method": {"name": "r²SCAN, from cells of slightly less and more volume with the shape and atoms relaxed, at 0 K", "program": "dft", "known_error": "In our tests of r²SCAN on three strongly magnetic metals, the net moment's fall with pressure was within 12% of the measured one in two of them, but three times too small in YFe₂, and in 29 crystals whose d ln m/d ln V was 1 or more, another meta-GGA found no magnetic order in half, and typically differed by a factor of two in the rest."}, "notes": ["The values leave out spin–orbit coupling.", "The remaining notes are on the crystal's structure and ground state.", "r²SCAN can give a metal moments that are too large, or that the real one lacks, and can choose the wrong order."], "caution": "The crystal's structure or ground state is in some doubt; see the notes after the results.", "structure": {"cell": {"a": 2.825, "c": 18.946}, "sites": [["Ti", "2g", 0, 0, 0.1022], ["Ti", "2g", 0, 0, 0.3061], ["Pt", "1c", 0.5, 0.5, 0], ["Pt", "2h", 0.5, 0.5, 0.2038], ["Pt", "2h", 0.5, 0.5, 0.4049], ["Zn", "1b", 0, 0, 0.5]], "relaxed_in": "r²SCAN", "starting_structure": "a calculated one from the Alexandria database"}, "values": {"log_moment_slope_with_log_volume": 0.59, "hydrostatic_bulk_modulus_GPa": 206}, "ground_state": {"method": "r²SCAN", "program": "dft", "energy_above_hull_meV_per_atom": 27, "magnetic_order": "antiferromagnetic", "kind_of_order_is_decided_in_this_method": false}, "notes_on_the_results": {"notes": ["With 2% less and more volume (steps of 0.02 in ln V), and the shape and atoms relaxed, in the same magnetic order, the pressure changes by +4.33 and −3.92 GPa, which is a bulk modulus of 206 GPa. Each 1% of volume changes a by 0.35% and c by 0.31%.", "The integral of the spin density's size, which is 0.31 μB per atom, changes by −1.15% when squeezed and by +1.20% when stretched, so d ln m/d ln V is 0.59.", "The remaining notes are on the crystal's structure and ground state.", "The magnetic order is undecided, since the lowest states are too close to rank with confidence."]}, "run_times": {"this_property": ["r²SCAN relaxation in a fixed cell, 5 runs (20 atoms, 324 k-points, spin-polarised): from 33 s (1 step) to 83 s (4 steps) on 16 vCPUs (AMD EPYC), summing to 5.2 min."]}}